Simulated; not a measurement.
{"material": "amorphous Sb₅₃Te₂₈S₁₉", "family": "selector and phase-change alloys", "design": {"base": "Sb", "second": "Te", "second_percent": 28, "third": "S", "third_percent": 19, "fourth": null, "fourth_percent": 0}, "nominal_atomic_percent": {"S": 19.0, "Sb": 53.0, "Te": 28.0}, "method": "One cell of this glass, which learned potentials quenched from the melt and DFT then relaxed. One cell's values scatter about the glass's. The melts were cooled under a load, which was chosen to bring six trial glasses near their measured densities. So fast a quench leaves more disorder than a real glass has, and the composition may really crystallise or unmix. VASP then calculated the cells in r²SCAN+rVV10 at one k-point, without spin. A cell counts as relaxed if no force is over 0.15 eV/Å. A learned potential proposes how the ions follow a strain or a field, and directions in which it slides are pinned. That can leave one cell's modulus a fifth too high. The moduli are Voigt's averages, an upper bound. Neighbours are counted within 0.4 Å of the sum of their covalent radii but not across four-membered rings, and their means are over the atoms. The mean bond length averages each kind of bond's median. The formation energy is from the elements' crystals and molecules, whose runs had their own cutoff and k-meshes, with no correction. The electrons' responses are plain r²SCAN's. The spectrum is of independent electrons on a finer mesh, with the empty bands raised by HSE06's shift. Tauc's line is fitted where α is 100,000 to 400,000 per cm. The index is at 1550 nm, from that spectrum alone. The index leaves out the defects' absorption, below the Tauc gap or under 0.25 eV in r²SCAN. A nearly gapless cell's index can be a fifth from the others'.", "check_against_measurements": {"summary": "Against measurements on chalcogenide films and glasses, this method's mean error, and its root-mean-square error in a change, were: density 3% low and 4% (32 cases, and 1 with no value); Young's modulus 14% low and 20% (32 cases); index 7% high and 11% (18 cases); dielectric constant κ 4% high and 24% (8 cases, and 2 with no value); Tauc gap 22% low and 29% (27 cases). Over amorphous materials of all sorts, they were 1% high and 2% for 50 bond lengths, and 1% high and 13% for 53 coordination numbers. Between like materials the Tauc gap did no better than predicting no change. There were too few cases to judge dielectric constant κ. No formation energy or thermal conductivity was compared.", "properties": {"density": {"bar": "met", "least_change_taken_as_resolved": "10%"}, "Young's modulus": {"bar": "missed, with an error in a change of 20%, against a bar of 13% and 44% for predicting no change", "least_change_taken_as_resolved": "22%"}, "refractive index": {"bar": "missed, with an error in a change of 11%, against a bar of 3.5% and 22% for predicting no change", "least_change_taken_as_resolved": "13%"}, "mean bond length": {"bar": "missed, with an error in a change of 2.7% among films, against a bar of 2% and 22% for predicting no change", "least_change_taken_as_resolved": "4%"}, "mean coordination number": {"bar": "missed, with an error in a change of 13% (15% among films), against a bar of 10% and 69% for predicting no change", "least_change_taken_as_resolved": "17%"}}, "failed": {"Tauc gap, between like materials": "an error in a change of 29%, against a bar of 9% and 24% for predicting no change"}}, "atoms_in_the_cell": {"S": 19, "Sb": 54, "Te": 28}, "density_g_per_cm3": 5.502, "youngs_modulus_gpa": 23.33, "mean_coordination": 2.653, "mean_bond_length_angstrom": 2.787, "formation_energy_ev_per_atom": -0.024, "refractive_index": 4.86, "tauc_gap_ev": 0.653, "bulk_modulus_gpa": 18.001, "shear_modulus_gpa": 9.085, "hse06_gap_between_levels_at_gamma_ev": 0.832, "failures": ["It gave no response to a field. Its Born charges missed their sum rule by over 0.1 e an atom, as a stalled run's can, and it is left out."], "structure_from_the_learned_potential": {"cubic_cell_side_angstrom": 14.66, "positions_angstrom": {"S": [[4.533, 13.648, 14.227], [8.388, 7.751, 12.328], [10.502, 7.371, 6.225], [12.823, 2.103, 10.747], [10.532, 9.271, 9.58], [6.529, 1.748, 9.487], [7.803, 14.32, 14.513], [2.19, 1.32, 0.607], [11.054, 5.071, 3.616], [2.898, 6.974, 14.613], [4.425, 1.807, 6.5], [6.926, 1.434, 3.953], [6.636, 10.832, 13.023], [0.851, 6.917, 9.388], [2.954, 2.95, 3.753], [13.498, 0.249, 0.382], [5.359, 2.054, 12.995], [6.272, 5.381, 13.849], [12.272, 5.818, 10.851]], "Sb": [[9.777, 12.841, 14.373], [0.453, 9.277, 0.757], [8.02, 3.686, 0.037], [8.207, 9.249, 10.346], [10.39, 12.066, 7.382], [2.337, 6.698, 12.216], [7.112, 0.339, 12.153], [0.272, 8.659, 12.489], [2.941, 11.015, 5.351], [10.455, 6.83, 8.654], [3.283, 9.508, 7.778], [12.441, 0.844, 6.645], [12.841, 11.076, 0.633], [5.289, 4.355, 11.867], [1.681, 14.078, 6.594], [0.13, 3.806, 13.732], [1.529, 6.913, 6.973], [14.127, 8.944, 9.58], [1.297, 4.642, 2.841], [6.248, 8.272, 13.414], [1.392, 0.456, 3.889], [11.08, 0.91, 9.354], [10.791, 7.88, 1.587], [8.467, 7.322, 4.063], [12.567, 7.005, 4.881], [0.278, 0.712, 10.307], [9.126, 11.485, 2.43], [8.807, 3.095, 4.034], [11.623, 10.28, 3.159], [12.665, 12.117, 12.119], [2.657, 4.536, 0.293], [11.884, 3.971, 1.605], [11.805, 14.657, 13.281], [9.81, 11.521, 11.763], [2.498, 13.044, 0.927], [4.106, 2.35, 8.852], [5.083, 5.287, 5.5], [6.88, 12.109, 4.734], [13.731, 12.883, 6.33], [3.008, 0.729, 12.699], [13.292, 4.271, 9.255], [5.147, 9.887, 3.874], [1.433, 11.078, 9.292], [5.768, 10.84, 8.61], [6.869, 1.345, 6.445], [13.324, 6.281, 13.12], [1.004, 9.349, 3.943], [7.64, 3.883, 10.162], [4.245, 1.831, 1.902], [5.108, 12.284, 11.103], [12.284, 14.421, 2.474], [2.748, 10.747, 11.878], [6.237, 7.954, 5.849], [5.998, 11.821, 0.541]], "Te": [[9.113, 2.415, 12.158], [8.677, 13.011, 9.506], [3.585, 10.324, 0.903], [7.613, 6.989, 8.669], [1.655, 3.154, 11.423], [10.002, 14.299, 5.643], [2.72, 7.004, 3.772], [11.234, 9.269, 13.788], [13.397, 1.968, 3.847], [8.611, 10.31, 6.041], [7.538, 4.213, 6.612], [14.127, 4.982, 6.107], [3.371, 14.308, 9.841], [5.346, 13.076, 6.994], [3.89, 5.442, 8.05], [7.836, 9.044, 1.694], [1.107, 12.927, 12.872], [0.786, 1.919, 7.748], [14.077, 9.155, 6.404], [10.266, 5.325, 14.228], [13.7, 6.946, 1.561], [10.029, 1.792, 1.57], [7.199, 5.059, 2.688], [4.157, 13.964, 3.302], [12.941, 13.182, 9.419], [4.619, 8.026, 11.039], [10.806, 3.681, 7.992], [14.531, 12.625, 3.398]]}}, "structure_relaxed_by_dft": {"cubic_cell_side_angstrom": 14.807, "positions_angstrom": {"S": [[4.704, 13.859, 14.313], [8.417, 7.973, 12.614], [10.699, 7.56, 6.311], [12.936, 2.034, 10.996], [10.743, 9.48, 9.934], [7.045, 1.503, 9.618], [7.995, 14.26, 0.135], [2.353, 1.713, 0.586], [11.146, 5.103, 3.745], [2.873, 7.204, 14.574], [4.628, 1.753, 6.725], [7.036, 1.489, 3.979], [6.723, 10.979, 13.371], [0.666, 7.027, 9.438], [2.982, 3.007, 3.804], [13.655, 0.657, 0.294], [5.42, 2.163, 13.034], [6.468, 5.454, 13.897], [12.208, 5.655, 11.139]], "Sb": [[10.072, 12.869, 0.167], [0.464, 9.297, 0.562], [8.054, 3.71, 0.049], [8.417, 9.429, 10.587], [10.52, 11.787, 6.985], [2.426, 6.886, 12.157], [7.883, 14.612, 12.467], [0.219, 8.745, 12.484], [2.987, 11.06, 5.415], [10.883, 7.053, 8.777], [3.368, 9.563, 7.877], [11.644, 0.939, 6.464], [12.951, 11.099, 0.435], [5.397, 4.379, 11.977], [1.353, 14.347, 6.624], [0.249, 3.971, 13.818], [1.493, 6.944, 7.054], [14.274, 9.156, 9.487], [1.304, 4.74, 2.811], [6.249, 8.502, 13.629], [1.429, 0.493, 3.877], [10.922, 0.29, 9.322], [10.923, 7.974, 1.611], [8.333, 7.386, 4.244], [12.668, 7.098, 4.93], [0.141, 0.772, 10.346], [9.389, 11.369, 2.741], [8.937, 3.201, 4.093], [11.941, 10.271, 3.132], [12.732, 12.457, 12.322], [2.76, 4.769, 0.258], [12.016, 4.009, 1.741], [11.849, 0.017, 13.531], [9.776, 12.267, 12.077], [2.492, 13.336, 0.798], [4.694, 2.137, 9.151], [4.939, 5.178, 5.553], [6.789, 11.953, 4.764], [13.458, 13.438, 6.266], [3.177, 1.05, 12.981], [13.239, 4.084, 9.548], [5.073, 9.703, 3.959], [1.512, 11.221, 9.308], [5.749, 11.0, 8.731], [7.06, 1.424, 6.458], [13.426, 6.354, 13.198], [1.029, 9.421, 4.027], [7.905, 3.736, 10.395], [4.399, 1.946, 2.017], [5.133, 12.548, 11.148], [12.741, 14.538, 2.395], [2.748, 11.001, 11.955], [6.007, 7.846, 5.996], [5.986, 12.08, 0.659]], "Te": [[9.376, 2.294, 12.445], [8.921, 13.094, 8.918], [3.447, 10.682, 0.966], [8.065, 7.077, 8.97], [1.742, 3.168, 11.526], [9.876, 13.861, 5.147], [2.698, 7.054, 3.85], [11.206, 9.317, 13.937], [13.632, 1.971, 3.885], [8.384, 10.09, 6.171], [7.42, 4.323, 6.814], [14.275, 5.094, 6.186], [3.441, 14.52, 9.949], [5.348, 13.126, 6.952], [3.532, 5.217, 8.011], [7.963, 8.93, 1.805], [1.065, 13.119, 12.936], [0.579, 1.986, 7.791], [14.122, 9.401, 6.347], [10.327, 5.348, 14.514], [13.916, 7.01, 1.562], [10.124, 1.863, 1.786], [7.247, 5.067, 2.753], [4.206, 14.199, 3.307], [13.131, 13.22, 9.165], [4.731, 8.288, 11.15], [10.794, 3.902, 8.217], [0.217, 12.771, 3.005]]}}, "run_times": ["melt and quench on a learned NEP in LAMMPS, and an anneal on PET-MAD-S 1.6, 6 runs (99 to 101 atoms): 729 to 1,407 s each on 4 vCPUs (AMD EPYC, Intel Xeon).", "r²SCAN+rVV10 relaxation in VASP, 6 runs (99 to 101 atoms): 820 to 2,787 s each on 16 vCPUs (AMD EPYC, Intel Xeon).", "r²SCAN response to a field in VASP, 4 runs (99 to 101 atoms): 3,903 to 11,432 s each on 16 vCPUs (AMD EPYC).", "r²SCAN+rVV10 elastic constants in VASP, 6 runs (99 to 101 atoms): 856 to 1,545 s each on 16 vCPUs (AMD EPYC, Intel Xeon).", "HSE06 levels in VASP, 4 runs (99 to 101 atoms): 214 to 244 s each on 16 vCPUs (AMD EPYC, Intel Xeon).", "r²SCAN optical spectrum in VASP, 4 runs (99 to 101 atoms): 563 to 846 s each on 16 vCPUs (AMD EPYC).", "r²SCAN+rVV10 force constants in VASP (101 atoms): 772 s on 16 vCPUs (Intel Xeon)."]}